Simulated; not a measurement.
{"material": "amorphous Ga₁₀Te₅₅S₃₅", "family": "selector and phase-change alloys", "design": {"base": "Te", "second": "S", "second_percent": 35, "third": "Ga", "third_percent": 10, "fourth": null, "fourth_percent": 0}, "nominal_atomic_percent": {"Ga": 10.0, "S": 35.0, "Te": 55.0}, "method": "One cell of this glass. A learned potential (a NEP) made a melt of about 100 atoms at 1400 K. The DFT code then cooled it on r²SCAN+rVV10's own forces, from 1200 to 300 K at 14 K/ps under 0.3 GPa, at Γ, with large-core PAW datasets, a cutoff of 300 eV, a smearing of 0.15 eV, steps of 7 fs and a loose convergence of the electrons. It then relaxed the atoms and the volume at 0 K, with its usual datasets. One cell's values scatter about the glass's. The load was chosen to bring six trial glasses near their measured densities when a learned potential cooled them. So fast a quench leaves more disorder than a real glass has, and the composition may really crystallise or unmix. The DFT code calculated the cells in r²SCAN+rVV10 at Γ, without spin. A cell counts as relaxed if no force is over 0.15 eV/Å. A learned potential proposes how the ions follow a strain or a field, and directions in which it slides are pinned. That can leave one cell's modulus a fifth too high. The moduli are Voigt's averages, an upper bound. Neighbours are counted within 0.4 Å of the sum of their covalent radii but not across four-membered rings, and their means are over the atoms. The mean bond length averages each kind of bond's median. The formation energy is from the elements' crystals, in the same build and at the same cutoff but on their own k-meshes, with no correction. The electrons' responses are plain r²SCAN's. ε∞ and the Born charges are by perturbation theory, on a shifted 2×2×2 mesh. The spectrum is the DFT code's, of independent electrons on a 2×2×2 mesh, with the empty bands raised by HSE06's shift. Tauc's line is fitted where α is 100,000 to 400,000 per cm. The index is at 1550 nm, from that spectrum alone. The index leaves out the defects' absorption, below the Tauc gap or under 0.25 eV in r²SCAN. From that cut up to the foot of the range of Tauc's fit, or to 0.2 eV above the cut if that is higher, ε₂ is capped by a curve of Tauc's form, (1 − cut/E)², which is scaled to meet the spectrum there, so that ε₂ falls to zero with no step. That shape is a choice. The cut, and the share of ε₂ that the cap keeps, are the whole glass's. A nearly gapless cell's index can be a fifth from the others'.", "check_against_measurements": "None of these values has been checked against measurements.", "atoms_in_the_cell": {"Ga": 10, "S": 35, "Te": 55}, "density_g_per_cm3": 4.685, "youngs_modulus_gpa": null, "mean_coordination": 2.48, "mean_bond_length_angstrom": 2.546, "formation_energy_ev_per_atom": -0.085, "static_dielectric_constant": 18.677, "refractive_index": 3.552, "tauc_gap_ev": 0.883, "bulk_modulus_gpa": null, "shear_modulus_gpa": null, "electronic_dielectric_constant": 11.445, "hse06_gap_between_levels_at_gamma_ev": 1.053, "failures": [], "structure_relaxed_by_dft": {"cubic_cell_side_angstrom": 14.631, "positions_angstrom": {"Ga": [[3.747, 1.756, 11.799], [9.393, 2.329, 6.672], [4.342, 3.213, 0.4], [0.956, 14.17, 6.128], [6.653, 1.185, 9.366], [3.276, 14.356, 9.106], [10.176, 1.83, 9.504], [11.497, 9.704, 9.393], [13.681, 12.109, 7.991], [4.356, 13.883, 6.374]], "S": [[2.789, 0.365, 5.192], [2.827, 3.135, 10.236], [4.874, 5.427, 0.057], [7.921, 12.847, 14.07], [10.377, 4.303, 6.017], [6.316, 2.095, 0.586], [11.025, 7.513, 9.918], [2.661, 11.662, 3.449], [0.565, 9.308, 12.914], [13.742, 10.027, 9.019], [6.056, 2.046, 11.477], [10.534, 11.136, 10.831], [0.014, 11.551, 0.739], [3.622, 12.458, 7.95], [7.593, 9.508, 0.483], [0.443, 11.998, 6.215], [2.913, 9.873, 4.387], [14.475, 13.683, 9.496], [3.741, 10.052, 11.403], [5.603, 12.982, 4.72], [3.313, 14.211, 11.299], [10.696, 10.077, 7.287], [11.279, 3.384, 10.731], [1.056, 0.341, 8.378], [7.877, 1.6, 5.185], [7.579, 13.805, 9.803], [2.807, 2.23, 13.783], [13.743, 0.542, 5.188], [11.078, 1.103, 7.568], [3.553, 10.194, 0.545], [11.508, 9.853, 3.75], [10.807, 2.19, 2.897], [14.576, 4.031, 12.412], [8.19, 2.777, 8.679], [4.856, 1.062, 7.94]], "Te": [[2.492, 5.426, 4.069], [0.936, 7.634, 11.189], [7.119, 7.518, 2.356], [9.175, 1.468, 13.469], [6.753, 5.294, 4.256], [8.276, 10.178, 4.51], [11.748, 2.07, 12.739], [4.182, 7.088, 9.548], [0.925, 1.841, 2.245], [1.186, 7.489, 6.584], [4.808, 5.002, 7.828], [6.14, 10.752, 8.532], [0.236, 12.032, 3.11], [2.074, 3.426, 6.736], [13.377, 5.883, 11.436], [2.24, 7.478, 2.11], [11.391, 4.796, 14.579], [11.101, 12.516, 7.381], [9.916, 7.607, 12.061], [10.59, 7.294, 1.077], [6.604, 4.611, 11.185], [13.181, 8.468, 6.743], [11.239, 10.155, 12.97], [7.185, 7.693, 11.042], [4.014, 13.391, 0.195], [1.689, 11.167, 11.835], [12.978, 8.438, 0.574], [7.133, 5.244, 13.792], [8.599, 5.882, 6.273], [5.262, 7.225, 5.93], [10.834, 13.042, 1.218], [9.559, 14.411, 11.049], [12.312, 6.601, 4.535], [3.873, 9.193, 7.742], [9.283, 0.336, 3.625], [11.505, 12.23, 3.861], [5.896, 12.508, 12.959], [7.938, 11.54, 1.685], [0.525, 2.609, 10.496], [7.994, 8.767, 8.628], [9.445, 3.414, 1.292], [14.589, 13.635, 14.059], [12.792, 0.445, 1.076], [5.501, 9.431, 3.827], [3.517, 3.097, 2.97], [12.756, 12.544, 12.184], [5.58, 0.187, 1.882], [3.001, 6.269, 12.758], [1.333, 5.668, 0.209], [13.911, 2.8, 5.868], [7.87, 12.777, 5.49], [0.591, 5.26, 8.16], [5.036, 9.536, 13.619], [14.043, 3.836, 3.143], [13.72, 8.666, 3.381]]}}, "notes_on_the_results": {"why_null": "Values of youngs_modulus_gpa, bulk_modulus_gpa and shear_modulus_gpa that aren't known to be sound are left out."}, "run_times": ["melt and quench on a learned NEP in LAMMPS, and an anneal on PET-MAD-S 1.6, of which only 4 hot melts are used here, 6 runs (100 atoms): 698 to 1,174 s each on 4 vCPUs (AMD EPYC, Intel Xeon).", "r²SCAN+rVV10 dynamics in the DFT code, for one of a quench's four stages, 16 runs (100 atoms): 244 to 419 s each on one H100.", "r²SCAN+rVV10 relaxation, 4 runs (100 atoms): 109 to 456 s each on 8 vCPUs (AMD EPYC, Intel Xeon).", "r²SCAN optical spectrum and HSE06 levels in the DFT code, 4 runs (100 atoms): 103 to 309 s each on 16 vCPUs (AMD EPYC, Intel Xeon).", "r²SCAN+rVV10 elastic constants in the DFT code, with the ions' moves proposed by the learned potential PET-MAD-S 1.6, 4 runs (100 atoms): 338 to 370 s each on 16 vCPUs (AMD EPYC, Intel Xeon).", "r²SCAN response to a field in the DFT code, 2 runs (100 atoms): 18 to 21 s each on one H100.", "r²SCAN+rVV10 force constants in the DFT code, along moves proposed by the learned potential PET-MAD-S 1.6, 2 runs (100 atoms): 175 to 246 s each on 16 vCPUs (AMD EPYC, Intel Xeon)."]}